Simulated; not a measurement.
{"property": "capture of carriers at a defect's level", "host": "α-Al₂O₃", "formula": "Al2O3", "space_group": "R-3c", "defect": "Ca on a site of Al next to Hf on a site of Al", "symbol": "Ca_Al–Hf_Al", "level": "(0/-1)", "series": ["Capture at the levels of Ca_Al–Hf_Al in α-Al₂O₃", "Capture at the (0/-1) level of Ca_Al in α-Al₂O₃, alone and with a neighbouring defect", "Capture at the (0/-1) level of Hf_Al in α-Al₂O₃, alone and with a neighbouring defect"], "method": "Every value is calculated by DFT, and not measured, in our plane-wave PAW DFT code. Each is under its method's name: the screened hybrid HSE06; DD-r²SCAN, which is r²SCAN with a share of 1/ε∞ = 0.322 of unscreened exact exchange; the middle-range hybrid HISS; or plain r²SCAN, whose gap is too narrow. The cell has 190 sites, on r²SCAN's lattice, with one mean-value k-point and smooth cutoffs centred on 510 eV (HSE06 and HISS) and 540 eV (DD-r²SCAN and r²SCAN). Each charge's start came from a search of many sites, shapes and spins in r²SCAN and HSE06, on an earlier build. HSE06 relaxed those starts. To find two states that a downhill path joins, one charge's structure is then given the other charge and relaxed. Each method relaxed both states at those spins, and followed each along the line through the minima, with closed shells kept unpolarised. Lower electronic states were searched for at both minima's structures, and not at the other points. The points take a looser SCF tolerance than the default, which moved a test's energy by under 0.2 meV. Where the carrier leaves its orbital on the defect, the difference of the two curves is extended as a straight line. Levels have Kumagai and Oba's correction (Phys. Rev. B 89, 195205), and count from that method's own band edges. The ions beyond the cell are added, as a second vibration that a point charge displaces, to the relaxation energies, Huang–Rhys factors, light, barriers and cross-sections. Cross-sections follow Alkauskas, Yan and Van de Walle (Phys. Rev. B 90, 075202), on each method's anharmonic curves. All take HSE06's electron–phonon coupling with the bands within 26 meV of the edge, uncorrected for the cell's charge, and a point charge's Sommerfeld factor at HSE06's harmonic mean mass. That analysis is by our own code. There is no spin–orbit coupling, dispersion term, vibrational entropy or narrowing of the gap by vibrations.", "lab_check": {"result": "This kind missed most of the marks that were set before it was compared with measurements. Only its levels passed. The figures are HSE06's, mostly for Si, Ge and GaN, and no gate oxide or silicon nitride was checked.", "levels": "Passed in HSE06 and DD-r²SCAN, and missed in the other two. 55 of 57 were found, and missed by 0.13 eV on average (10% of the gap), and by up to 0.67. DD-r²SCAN's missed by 0.13, HISS's by 0.18 and r²SCAN's by 0.28. Differences within a host missed by 0.14 eV, which is 90% of their mean size, though those over 0.2 eV had the right sign in 93% of pairs. The only three in oxides (Ga₂O₃ and ZnO) were all about 0.4 eV too shallow (34 to 71% of their depth). HSE06's gaps of GaN and AlN are 8% too narrow, and the other hybrids' 5 to 16% too wide. Oxides' gaps may be further off.", "relaxation_energies": "Missed. 20 were too large by 0.17 eV on average (53% of the measured mean), as an offset and not a factor, and the other hybrids' were larger still. In GaN about 0.07 eV of that comes from how the measured ones are defined. Changes within a host were good to 28%, and those over 0.1 eV had the right sign in 96% of pairs. Ten phonon energies were 37% too low, largely as they leave out the ions beyond the cell.", "light": "Missed. All 16 energies were too low, by 0.45 eV on average (17%; DD-r²SCAN's missed by 12% and HISS's by 11%) and by up to 1.3 in ZnO, though changes over 0.2 eV within a host all had the right sign. Ten widths in GaN were within 11% on average, but their order was unreliable.", "cross_sections": "Missed badly. 30 of 44 got a value. The 16 that release under three times their relaxation energy were off by a median factor of 10, and by up to 10⁵. The other 14 were off by a median factor of about 6,000, and by up to 10¹⁰ or more, nearly all too low, as were all 7 at attractive centres.", "barriers": "Missed. The cross-sections' own had a value for only 11, which missed by 0.02 eV on average, or as much as their size. Of the 16 classical barriers on the curves, 8 were under 0.1 eV, and the rest were 0.12 to 2.3 eV. So a high barrier or a small cross-section here doesn't show that the real capture is slow."}, "known_error": "A random sample, of 69 levels of 25 defects, was repeated in HSE06 in a cell about twice as large, at one k-point. In gaps over 2 eV the levels moved by 0.3% of the gap on average, the relaxation energies by 1.5% of their mean and the barriers by 5% of theirs. In narrower gaps those were 1.3%, 7% and 27%, the last mostly in a few cases. Cross-sections typically moved under twofold, but at worst by over 10⁵ (in Ge). By the later, fuller set of those repeats, about one in nine distances between the minima, and one in seven Huang–Rhys factors, moved by 10% or more. Searching 26 crossings in all coordinates changed their barriers by about 20% of their mean, and lowered 5 by over 0.1 eV. In a small cell, VASP's HSE06 repeated 172 sums of the two relaxation energies to 0.3% of their mean in the wider gaps, and to 0.5% in the narrower. In one more it ended in another electronic state, and was 55% higher. A barrier that rests on an extended curve is rough. Searching 61 defects again, with three times the random moves, found a lower state at 7 of their 183 stable charges (4%).", "definitions": "Q is the mass-weighted distance along the straight line from the higher charge's minimum (x = 0) to the lower's (x = 1). A charge's relaxation energy is its energy at the other's structure above its own minimum. Its phonon energy is from the cell's curvature along Q about that minimum, and its Huang–Rhys factor counts the phonons in its relaxation. A barrier on the curves is the least classical energy at which the two states meet, with the carrier at its band's edge. Tunnelling or a crossing off the line can make a real activation energy far lower, and a repulsive centre's field adds to it. Marcus's is (released − λ)²/4λ, for the mean relaxation energy λ, where the two are within twofold. A capture is inverted if it releases more than the final charge's relaxation energy. Light's energies are vertical ones, between the level and that band's edge. They're given where they lie in the gap and both charges keep the carrier on the defect, and don't show that it glows. A width is at half height, for a Gaussian. It takes one vibration along the line for all those in the cell, and so is narrower than they would give wherever soft and stiff ones both take part. A cross-section is for direct capture by many phonons alone, into one final structure, and is the coefficient over √(3kT/m), with the density-of-states mass. It leaves out capture through excited or hydrogen-like states, other vibrations, Auger capture and light, so a real one can be far larger. The carrier is taken to be in its band, though many oxides trap holes by themselves. A host's atom between the sites, with an empty site beside it, has sometimes just swung aside by about 1 Å, with its bonds whole. A small v is a vacancy.", "band_gap_eV": {"HSE06": 8.11, "DD-r²SCAN": 10.15, "HISS": 9.45, "r²SCAN": 7.15}, "level_above_valence_band_eV": {"HSE06": 7.14, "DD-r²SCAN": 8.15, "HISS": 7.79, "r²SCAN": 6.32}, "distance_between_the_minima_u½Å": {"HSE06": 1.85, "DD-r²SCAN": 1.84, "HISS": 1.76, "r²SCAN": 1.95}, "longest_move_of_an_atom_Å": {"HSE06": 0.21, "DD-r²SCAN": 0.21, "HISS": 0.2, "r²SCAN": 0.23}, "part_of_each_relaxation_energy_from_ions_beyond_the_cell_eV": 0.39, "states": [{"charge": 0, "net_spin_μB": 0, "structure_in_HSE06": "One Ca lies 0.37 Å from a 6-fold site of Al, with 6 O at 2.06 to 2.36 Å. One Hf lies on a 6-fold site of Al, with 6 O at 2.01 to 2.06 Å. Those two atoms are 3.01 Å apart.", "relaxation_energy_eV": {"HSE06": 1.2, "DD-r²SCAN": 1.26, "HISS": 1.25, "r²SCAN": 1.2}, "phonon_energy_meV": {"HSE06": 44, "DD-r²SCAN": 46, "HISS": 48, "r²SCAN": 42}, "Huang_Rhys_factor": {"HSE06": 22.0, "DD-r²SCAN": 22.0, "HISS": 22.0, "r²SCAN": 23.0}}, {"charge": -1, "net_spin_μB": 1, "structure_in_HSE06": "One Ca lies on a 6-fold site of Al, with 6 O at 2.09 to 2.29 Å. One Hf lies on a 6-fold site of Al, with 6 O at 2.06 to 2.13 Å. Those two atoms are 2.83 Å apart.", "relaxation_energy_eV": {"HSE06": 1.2, "DD-r²SCAN": 1.28, "HISS": 1.26, "r²SCAN": 1.18}, "phonon_energy_meV": {"HSE06": 45, "DD-r²SCAN": 47, "HISS": 49, "r²SCAN": 43}, "Huang_Rhys_factor": {"HSE06": 22.0, "DD-r²SCAN": 22.0, "HISS": 21.0, "r²SCAN": 22.0}}], "electron_capture": {"reaction": "Ca_Al–Hf_Al(0) + e⁻ → Ca_Al–Hf_Al(-1)", "centre": "neutral", "energy_released_eV": {"HSE06": 0.97, "DD-r²SCAN": 2.0, "HISS": 1.66, "r²SCAN": 0.83}, "barrier_on_the_curves_eV": {"HSE06": 0.01, "HISS": 0.03, "r²SCAN": 0.03}, "Marcus's_barrier_eV": {"HSE06": 0.01, "DD-r²SCAN": 0.1, "HISS": 0.03, "r²SCAN": 0.03}, "emitted_light_eV": {"DD-r²SCAN": 0.72, "HISS": 0.4}, "absorbed_light_that_frees_the_carrier_eV": {"HSE06": 2.18, "DD-r²SCAN": 3.27, "HISS": 2.91, "r²SCAN": 2.03}, "direct_multiphonon_cross_section_at_300_K_cm²": {"HSE06": 5.9e-15, "DD-r²SCAN": 1e-15, "HISS": 4.1e-15, "r²SCAN": 4.2e-15}, "its_range_among_the_hybrids_in_decades": 0.8, "in_HSE06": {"coupling_eV_per_u½Å": 0.048, "coupling_taken_at": "Ca_Al–Hf_Al(-1)", "Sommerfeld_factor_at_300_K": 1.0, "coefficient_at_300_K_cm³_per_s": 1.1e-07, "cross_section_cm²": {"150 K": 8.9e-15, "450 K": 4.4e-15}, "its_activation_energy_near_300_K_eV": -0.02}}, "hole_capture": {"reaction": "Ca_Al–Hf_Al(-1) + h⁺ → Ca_Al–Hf_Al(0)", "centre": "attractive", "energy_released_eV": {"HSE06": 7.14, "DD-r²SCAN": 8.15, "HISS": 7.79, "r²SCAN": 6.32}, "barrier_on_the_curves_eV": {"HSE06": "over 2.5", "DD-r²SCAN": "over 2.5", "HISS": "over 2.5", "r²SCAN": "over 2.5"}, "Marcus's_barrier_eV": {"HSE06": "over 2.5", "DD-r²SCAN": "over 2.5", "HISS": "over 2.5", "r²SCAN": "over 2.5"}, "emitted_light_eV": {"HSE06": 5.94, "DD-r²SCAN": 6.88, "HISS": 6.53, "r²SCAN": 5.12}, "its_width_at_0_K_eV": {"HSE06": 0.66, "DD-r²SCAN": 0.68, "HISS": 0.68, "r²SCAN": 0.65}, "absorbed_light_that_frees_the_carrier_eV": {"DD-r²SCAN": 9.43, "HISS": 9.05}, "doubts_on_the_cross_section": "In HSE06 the capture releases over three times its relaxation energy, where one vibration gives far too little, and other routes usually take over. An attractive centre often captures much faster through its hydrogen-like states.", "direct_multiphonon_cross_section_at_300_K_cm²": {"HSE06": "under 1e-24", "DD-r²SCAN": "under 1e-24", "HISS": "under 1e-24", "r²SCAN": "under 1e-24"}, "in_HSE06": {"coupling_eV_per_u½Å": 0.0006, "coupling_taken_at": "Ca_Al–Hf_Al(0)", "Sommerfeld_factor_at_300_K": 15.0}}, "agreement_between_methods": {"the_level_lies": {"in the gap's upper half": "HSE06, DD-r²SCAN, HISS and r²SCAN"}, "the_lower_barrier_on_the_curves_is": {"the electron's": "HSE06, DD-r²SCAN, HISS and r²SCAN"}, "the_electron's_capture_is": {"not inverted": "HSE06 and r²SCAN", "inverted": "DD-r²SCAN and HISS"}, "the_hole's_capture_is": {"inverted": "HSE06, DD-r²SCAN, HISS and r²SCAN"}, "range_of_λ_among_the_hybrids_as_percent_of_its_mean": 6}, "atoms_in_HSE06": {"orbital_that_takes_the_carrier": "By Löwdin's projections at x = 0.5 and one k-point, which can make like atoms differ, it has 76% on Hf1 (mostly d), and 1% on the half of the atoms that is furthest from the defect.", "bonds_and_near_distances_that_change_most_Å_from_0_to_-1": ["O8–Hf1 2.064 → 2.133", "O9–Hf1 2.064 → 2.133", "O7–Hf1 2.064 → 2.133", "O7–Ca1 2.357 → 2.289", "O9–Ca1 2.357 → 2.289", "O8–Ca1 2.357 → 2.289"], "columns": "atom | place at x = 0, in Å from the defect's middle | move to x = 1, in Å | moments at x = 0 and 1, in μB | Bader charges likewise", "nearest_atoms": ["Ca1 | 0.00 0.00 1.51 | 0.00 0.00 -0.21 | 0.00 0.06 | 1.53 1.50", "Hf1 | 0.00 0.00 -1.51 | 0.00 0.00 -0.03 | 0.00 0.62 | 2.74 2.22", "O1 | -0.99 1.50 -2.41 | -0.06 0.06 0.03 | 0.00 0.03 | -1.62 -1.65", "O2 | -0.80 -1.61 -2.41 | -0.03 -0.08 0.03 | 0.00 0.03 | -1.61 -1.65", "O3 | 1.79 0.11 -2.41 | 0.08 0.02 0.03 | 0.00 0.03 | -1.61 -1.65", "O4 | 1.99 -0.13 2.02 | -0.04 -0.01 0.01 | 0.00 0.00 | -1.67 -1.68", "O5 | -0.88 1.79 2.02 | 0.03 -0.03 0.01 | 0.00 0.00 | -1.67 -1.68", "O6 | -1.11 -1.66 2.02 | 0.01 0.04 0.01 | 0.00 0.00 | -1.67 -1.68", "O7 | 0.80 -1.40 -0.21 | 0.06 -0.07 -0.03 | 0.00 0.03 | -1.59 -1.62", "O8 | -1.61 0.01 -0.21 | -0.08 -0.02 -0.03 | 0.00 0.03 | -1.59 -1.62", "O9 | 0.81 1.39 -0.21 | 0.03 0.08 -0.03 | 0.00 0.03 | -1.59 -1.62"]}, "curves_in_HSE06": {"columns": "x | Q in u½Å | the cell's energy in eV above its own minimum, of Ca_Al–Hf_Al(0) | of Ca_Al–Hf_Al(-1). Brackets mark a point that the curve leaves out, as one charge's electrons are changing their state there or before it, and a dash one that wasn't obtained.", "points": ["-1.78 | -3.29 | 2.607 | –", "-1.31 | -2.43 | 1.404 | –", "-0.86 | -1.59 | 0.602 | (2.074)", "-0.42 | -0.77 | 0.141 | (1.506)", "0.00 | 0.00 | 0.000 | 0.808", "0.25 | 0.46 | 0.050 | 0.460", "0.50 | 0.92 | 0.202 | 0.206", "0.75 | 1.38 | 0.454 | 0.052", "1.00 | 1.85 | 0.808 | 0.000", "1.41 | 2.61 | 1.613 | 0.143", "1.84 | 3.40 | 2.749 | 0.604", "2.28 | 4.20 | 4.204 | 1.404", "2.73 | 5.03 | 6.045 | 2.605"]}, "host_crystal": {"primitive_cell_Å": ["-4.7596 0.0000 0.0000", "2.3798 -4.1219 0.0000", "-2.3798 1.3740 4.3321"], "supercell_matrix": [[-2, -3, -1], [0, 2, -1], [3, 0, -1]], "nearest_image_Å": 12.7, "means_over_directions_in_r²SCAN": {"optical_permittivity": 3.1, "static_permittivity": 10.1, "mean_longitudinal_optical_phonon_meV": 108}, "masses_of_one_band_and_valley_in_HSE06": {"electron": {"density_of_states": 0.38, "harmonic_mean": 0.38}, "hole": {"density_of_states": 2.1, "harmonic_mean": 0.9}}}, "run_times": ["HSE06 relaxation and search for lower electronic states in our DFT code, 3 runs (190 atoms): 21 to 31 s each on one H100.", "HSE06 in our DFT code: both charges' relaxations, the points of both curves, and the searches for lower electronic states (190 atoms): 209 s on one H100.", "HSE06 relaxation of the perfect supercell, and band edges in the primitive cell, in our DFT code (190 atoms): 22 s on one H200.", "HSE06 electron–phonon couplings with the band edges in our DFT code (190 atoms): 128 s on one H100.", "DD-r²SCAN in our DFT code: both charges' relaxations, the points of both curves, and the searches for lower electronic states (190 atoms): 270 s on one H100.", "DD-r²SCAN relaxation of the perfect supercell, and band edges in the primitive cell, in our DFT code (190 atoms): 14 s on one H200.", "HISS in our DFT code: both charges' relaxations, the points of both curves, and the searches for lower electronic states (190 atoms): 247 s on one H100.", "HISS relaxation of the perfect supercell, and band edges in the primitive cell, in our DFT code (190 atoms): 28 s on one H200.", "r²SCAN in our DFT code: both charges' relaxations, the points of both curves, and the searches for lower electronic states (190 atoms): 673 s on 32 vCPUs (AMD EPYC 9755).", "r²SCAN relaxation of the perfect supercell, and band edges in the primitive cell, in our DFT code (190 atoms): 12 s on 32 vCPUs (AMD EPYC)."]}